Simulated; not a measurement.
{"formula": "Fr2YbI4", "space_group": "I4/mmm", "property": "orbital make-up of the electronic states", "method": {"name": "r²SCAN+rVV10, with Löwdin's projections of the states", "program": "our DFT code", "known_error": "In our tests on 61 crystals, our DFT code and VASP agreed within 0.05 eV on a centre and 1 point on a share nine times in ten, but another choice of orbitals often changes a share by 10 to 60% of itself, and typically moves a centre by 0.1 eV, or by 0.3 for an early metal's d and 0.7 for a metal's p."}, "notes": ["Our DFT code projects the states on free atoms' orbitals, made orthogonal by Löwdin's method, and our own script averages over energy, so counts and shares are approximate.", "A shell's centre is the mean energy of the middle 80% of its filled states, over all its element's atoms, and its marks are the means around their 10% and 90% points. Its count includes its share of the bonds, so a formally empty shell has one too.", "Energies are from the valence-band top, and states are counted down to −12 eV, or −17 for Yb 5d and I 5p. A shell may have gaps between its marks, so its centre is a mean and needn't be a level. Weight in a distant band can pull a mark far out, and the centre too.", "The shares of the highest filled and the lowest empty state are means over any states that are degenerate with them. Those within 0.3 eV can differ, since a flatter band nearby can outweigh that state.", "The d shell of Yb is wide enough to take in part of the neighbours' states, so its weight in the filled states can be too high.", "These states are calculated without spin–orbit coupling, which would split I 5p and Yb 4f, and could mix or swap the make-up of the band edges.", "The remaining notes are on the crystal's structure and ground state.", "Nearly all the compounds of Fr from which the hull is built are copies of like elements' compounds, so a missing competing phase is likelier than usual.", "r²SCAN binds trivalent Yb too weakly, by about 0.6 eV for each Yb atom beyond its usual error, and divalent YbCl₂ by 0.4, in our tests against measurement.", "r²SCAN puts ytterbium's filled 4f states too high, so the real gap may be much wider than r²SCAN's.", "The ground state's two gaps alone don't show whether spin–orbit coupling has inverted the bands.", "With spin–orbit coupling a gap in r²SCAN+rVV10 is usually too narrow, unless the bands are inverted, so it needn't be nearer the real one than the gap without."], "caution": "Some of these results are doubtful; see the notes after them.", "values": {"filled_shells": {"Yb 5d": {"electrons_per_atom": 1.6, "centre_eV": null, "lower_mark_eV": null, "upper_mark_eV": -4.0}, "Yb 4f": {"electrons_per_atom": 14.0, "centre_eV": -0.07, "lower_mark_eV": -0.1, "upper_mark_eV": 0.0}, "I 5p": {"electrons_per_atom": 5.5, "centre_eV": -4.15, "lower_mark_eV": -5.3, "upper_mark_eV": -3.4}}, "shares_within_0.3_eV_of_the_valence_band_top_percent": {"Yb 4f": 99}, "shares_within_0.3_eV_of_the_conduction_band_bottom_percent": {"Yb 5d": 56, "I 5p": 2, "the rest": 42}, "shares_of_the_highest_filled_state_percent": {"Yb 4f": 98, "I 5p": 1}, "shares_of_the_lowest_empty_state_percent": {"Yb 5d": 1, "the rest": 99}}, "structure": {"cell": {"a": 6.05, "c": 19.329}, "sites": [["Fr", "4e", 0, 0, 0.3598], ["Yb", "2a", 0, 0, 0], ["I", "4c", 0, 0.5, 0], ["I", "4e", 0, 0, 0.1608]], "relaxed_in": "r²SCAN+rVV10", "starting_structure": "a guess, made by putting other elements into another crystal's structure, with its cell estimated from like compounds, by learned potentials and a fit to DFT's volumes"}, "ground_state": {"method": "r²SCAN+rVV10", "program": "our DFT code", "energy_above_hull_meV_per_atom": 12, "magnetic_order": "none"}, "notes_on_the_results": {"notes": ["Part of Yb 5d lies far down, among the s bands, which pull its lower mark down to −14.6 eV, and can pull its centre too, which comes out at −6.93 eV, so neither is given as a value.", "The rest of the states lies in shells that aren't named, such as most elements' outer s, or in no orbital, as between the atoms. At the conduction-band bottom it is so large that the named shells are a poor description. Most metals' empty p shells aren't projected on, so their neighbours' counts and shares take in part of that weight."]}, "run_times": {"this_property": ["Our DFT code, r²SCAN+rVV10 single point with density of states (7 atoms, 5×5×5 k-mesh, 10×10×10 k-mesh for the density of states): 42 s on 16 vCPUs (Intel Xeon)."]}}